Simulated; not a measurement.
{"formula": "TeF4", "space_group": "P2_12_12_1", "property": "phonon spectrum", "method": {"name": "harmonic phonons by finite displacements in r²SCAN+rVV10", "program": "The DFT code for the forces and phonopy 4.13 for the dynamical matrices, with our own scripts for the force constants, their interpolation and the sums", "known_error": "In our tests of r²SCAN on insulators without moments, the highest optical frequency at Γ, without any longitudinal shift, was typically 1.3% from the measured one (91 crystals) and the entropy at 298 K 1.2% (62), with nine in ten within about 6 and 4%, but one soft polar mode was 30% too low. Those tests had phonopy's usual interpolation, and not this one, which hasn't been tested against measurement. It's least sure for the softest sound waves, which it can make too stiff or too soft, and so for the displacements, above all in layers, chains or molecules."}, "notes": ["The force constants are from frozen waves at 12 distinct wavevectors, on a superlattice that is at least 12 Å across. One further wave was calculated apart, and the interpolation doesn't use it.", "The LO–TO splitting is from Born charges and ε∞ found by perturbation theory with r²SCAN.", "The optical frequencies at Γ are without the shift of the longitudinal modes.", "The sums over the modes are given whether or not the crystal survives to each temperature, and leave out anharmonicity and thermal expansion.", "An instability between the calculated wavevectors could be missed, as could a weak one to a uniform strain.", "The Debye temperature is that of a Debye spectrum with the same mean frequency, and can lie far from the usual one, which rests on the sound waves.", "Wavevectors q are in the reciprocal axes of the conventional cell.", "The values leave out spin–orbit coupling.", "The remaining notes are on the crystal's structure and ground state.", "The gap of a halide in r²SCAN+rVV10 is typically 25 to 35% too narrow, by our tests.", "With spin–orbit coupling a gap in r²SCAN+rVV10 is usually too narrow, so it needn't be nearer the real one than the gap without."], "caution": "Some of these results are doubtful; see the notes after them.", "structure": {"cell": {"a": 4.894, "b": 6.444, "c": 8.974}, "sites": [["Te", "4a", 0.1484, -0.0064, 0.3707], ["F", "4a", 0.1214, 0.678, 0.252], ["F", "4a", 0.0099, 0.1161, 0.9391], ["F", "4a", 0.1641, 0.974, 0.6913], ["F", "4a", 0.2113, 0.745, 0.926]], "relaxed_in": "r²SCAN+rVV10", "starting_structure": "a measured one from the Crystallography Open Database"}, "values": {"has_imaginary_modes": false, "highest_frequency_cm-1": 681, "optical_frequencies_at_gamma_cm-1": [43, 59, 61, 65, 69, 76, 79, 90, 91, 108, 110, 113, 113, 127, 130, 134, 148, 153, 164, 167, 168, 185, 191, 192, 212, 224, 225, 245, 252, 255, 259, 264, 277, 280, 293, 298, 299, 307, 314, 321, 324, 362, 369, 383, 402, 545, 546, 546, 557, 596, 597, 602, 618, 634, 638, 663, 672], "highest_longitudinal_frequency_at_gamma_cm-1": 681, "frequencies_at_zone_boundary_cm-1": {"q = (0, 0, 1/2)": [30, 30, 33, 33, 50, 50, 66, 66, 81, 81, 93, 93, 109, 109, 112, 112, 126, 126, 145, 145, 162, 162, 167, 167, 187, 187, 203, 203, 223, 223, 248, 248, 260, 260, 280, 280, 290, 290, 299, 299, 312, 312, 327, 327, 365, 365, 413, 413, 545, 545, 554, 554, 597, 597, 618, 618, 652, 652, 672, 672], "q = (1/2, 1/2, 0)": [39, 39, 43, 43, 60, 60, 79, 79, 88, 88, 88, 88, 109, 109, 111, 111, 135, 135, 135, 135, 150, 150, 163, 163, 209, 209, 210, 210, 228, 228, 241, 241, 273, 273, 274, 274, 290, 290, 294, 294, 322, 322, 329, 329, 369, 369, 385, 385, 556, 556, 558, 558, 602, 602, 609, 609, 641, 641, 672, 672], "q = (0, 1/2, 1/2)": [41, 41, 45, 45, 60, 60, 60, 60, 74, 74, 81, 81, 92, 92, 96, 96, 141, 141, 142, 142, 168, 168, 173, 173, 220, 220, 222, 222, 238, 238, 247, 247, 271, 271, 284, 284, 293, 293, 301, 301, 309, 309, 321, 321, 371, 371, 379, 379, 548, 548, 552, 552, 602, 602, 621, 621, 648, 648, 668, 668], "q = (0, 1/2, 0)": [42, 42, 46, 46, 57, 57, 66, 66, 74, 74, 76, 76, 87, 87, 100, 100, 142, 142, 150, 150, 161, 161, 174, 174, 217, 217, 223, 223, 233, 233, 253, 253, 267, 267, 286, 286, 288, 288, 300, 300, 314, 314, 323, 323, 366, 366, 395, 395, 546, 546, 557, 557, 603, 603, 628, 628, 636, 636, 671, 671], "q = (1/2, 0, 0)": [45, 45, 53, 53, 63, 63, 68, 68, 76, 76, 83, 83, 85, 85, 108, 108, 120, 120, 164, 164, 167, 167, 173, 173, 182, 182, 210, 210, 219, 219, 244, 244, 260, 260, 270, 270, 290, 290, 302, 302, 318, 318, 327, 327, 367, 367, 408, 408, 554, 554, 569, 569, 594, 594, 613, 613, 641, 641, 671, 671], "q = (1/2, 1/2, 1/2)": [48, 48, 48, 48, 67, 67, 67, 67, 85, 85, 85, 85, 110, 110, 110, 110, 136, 136, 136, 136, 155, 155, 155, 155, 210, 210, 210, 210, 234, 234, 234, 234, 274, 274, 274, 274, 291, 291, 291, 291, 326, 326, 326, 326, 376, 376, 376, 376, 557, 557, 557, 557, 605, 605, 605, 605, 659, 659, 659, 659], "q = (1/2, 0, 1/2)": [52, 52, 55, 55, 61, 61, 67, 67, 75, 75, 79, 79, 95, 95, 100, 100, 121, 121, 166, 166, 169, 169, 171, 171, 183, 183, 208, 208, 220, 220, 248, 248, 252, 252, 273, 273, 286, 286, 305, 305, 318, 318, 327, 327, 367, 367, 404, 404, 556, 556, 565, 565, 596, 596, 611, 611, 653, 653, 663, 663]}, "dispersion_cm-1": {"(ζ, 0, 0)": {"ζ = 0": [0, 0, 0, 43, 59, 61, 65, 69, 77, 79, 90, 91, 109, 110, 113, 113, 127, 130, 134, 148, 153, 164, 167, 169, 188, 191, 192, 212, 224, 225, 245, 252, 255, 264, 269, 277, 288, 293, 299, 307, 308, 314, 321, 328, 362, 369, 383, 439, 545, 546, 546, 596, 597, 597, 602, 633, 634, 638, 663, 681], "ζ = 1/4": [25, 32, 40, 46, 62, 62, 67, 74, 76, 76, 81, 83, 98, 102, 108, 109, 117, 129, 150, 154, 165, 167, 170, 175, 180, 186, 199, 213, 220, 224, 244, 248, 259, 264, 267, 271, 287, 293, 304, 305, 314, 317, 324, 325, 364, 369, 390, 428, 549, 551, 554, 586, 595, 595, 605, 624, 639, 640, 665, 677], "ζ = 1/2": [45, 45, 53, 53, 63, 63, 68, 68, 76, 76, 83, 83, 85, 85, 108, 108, 120, 120, 164, 164, 167, 167, 173, 173, 182, 182, 210, 210, 219, 219, 244, 244, 260, 260, 270, 270, 290, 290, 302, 302, 318, 318, 327, 327, 367, 367, 408, 408, 554, 554, 569, 569, 594, 594, 613, 613, 641, 641, 671, 671]}, "(0, ζ, 0)": {"ζ = 0": [0, 0, 0, 43, 59, 61, 65, 69, 76, 79, 90, 91, 109, 113, 113, 116, 127, 130, 145, 148, 153, 164, 168, 185, 191, 192, 203, 213, 224, 245, 251, 252, 259, 264, 275, 279, 293, 298, 299, 307, 312, 321, 324, 337, 369, 383, 402, 408, 545, 546, 557, 568, 596, 602, 618, 629, 634, 638, 672, 676], "ζ = 1/4*": [22, 25, 36, 47, 58, 61, 64, 65, 70, 81, 82, 89, 93, 101, 108, 110, 131, 140, 144, 152, 162, 165, 166, 179, 196, 204, 216, 219, 230, 247, 249, 252, 261, 269, 276, 279, 290, 297, 300, 304, 311, 318, 325, 333, 367, 381, 388, 404, 545, 546, 557, 563, 600, 602, 622, 629, 635, 637, 672, 673], "ζ = 1/2": [42, 42, 46, 46, 57, 57, 66, 66, 74, 74, 76, 76, 87, 87, 100, 100, 142, 142, 150, 150, 161, 161, 174, 174, 217, 217, 223, 223, 233, 233, 253, 253, 267, 267, 286, 286, 288, 288, 300, 300, 314, 314, 323, 323, 366, 366, 395, 395, 546, 546, 557, 557, 603, 603, 628, 628, 636, 636, 671, 671]}, "(0, 0, ζ)": {"ζ = 0": [0, 0, 0, 43, 61, 61, 65, 69, 76, 86, 90, 91, 109, 110, 113, 117, 127, 133, 134, 148, 153, 164, 167, 168, 185, 191, 192, 212, 224, 225, 245, 255, 259, 264, 277, 277, 279, 298, 299, 303, 307, 314, 324, 329, 362, 369, 402, 425, 545, 546, 549, 557, 596, 597, 618, 626, 634, 663, 671, 672], "ζ = 1/4*": [14, 17, 27, 42, 48, 60, 64, 73, 74, 86, 88, 94, 108, 109, 114, 115, 123, 131, 138, 151, 154, 165, 166, 168, 185, 189, 196, 210, 224, 224, 246, 253, 259, 262, 278, 279, 283, 297, 298, 300, 309, 313, 325, 329, 363, 368, 405, 421, 545, 546, 551, 556, 596, 597, 618, 622, 642, 660, 671, 672], "ζ = 1/2": [30, 30, 33, 33, 50, 50, 66, 66, 81, 81, 93, 93, 109, 109, 112, 112, 126, 126, 145, 145, 162, 162, 167, 167, 187, 187, 203, 203, 223, 223, 248, 248, 260, 260, 280, 280, 290, 290, 299, 299, 312, 312, 327, 327, 365, 365, 413, 413, 545, 545, 554, 554, 597, 597, 618, 618, 652, 652, 672, 672]}}, "density_of_states": {"bin_width_cm-1": 40, "percent_of_modes": [2, 14, 11, 8, 7, 8, 9, 10, 4, 6, 1, 0, 0, 5, 3, 5, 6]}, "mean_frequency_cm-1": 275, "mean_frequency_by_element_cm-1": {"Te": 183, "F": 298}, "debye_temperature_of_the_mean_frequency_K": 528, "widest_gap_cm-1": 106, "branch_groups": [{"branches": 44, "range_cm-1": [0, 337], "kinetic_energy_percent": {"F": 76, "Te": 24}}, {"branches": 4, "range_cm-1": [362, 439], "kinetic_energy_percent": {"F": 95}}, {"branches": 12, "range_cm-1": [545, 681], "kinetic_energy_percent": {"F": 88, "Te": 12}}], "zero_point_energy_meV_per_atom": 51.2, "vibrational_free_energy_meV_per_atom": {"50 K": 51, "100 K": 47, "200 K": 32, "298 K": 8, "600 K": -105, "1000 K": -312}, "vibrational_entropy_J_per_K_mol_atoms": {"50 K": 3.6, "100 K": 9.5, "200 K": 19.7, "298 K": 27.4, "600 K": 43.2, "1000 K": 55.5}, "isochoric_heat_capacity_J_per_K_mol_atoms": {"50 K": 5.8, "100 K": 11.4, "200 K": 17.8, "298 K": 20.8, "600 K": 23.7, "1000 K": 24.5}, "isochoric_specific_heat_at_298_K_J_per_g_K": 0.511, "mean_on_site_force_constant_N_per_m": {"Te": 495, "F": 139}, "rms_displacement_along_one_axis_at_298_K_Å": {"Te": 0.115, "F": 0.158}, "rms_displacement_along_one_axis_at_0_K_Å": {"Te": 0.039, "F": 0.071}, "rms_displacement_by_axis_at_298_K_Å": {"Te": {"a": 0.122, "b": 0.11, "c": 0.113}, "F": {"a": 0.158, "b": 0.157, "c": 0.158}}}, "ground_state": {"method": "r²SCAN+rVV10", "program": "dft", "energy_above_hull_meV_per_atom": 0, "magnetic_order": "none"}, "notes_on_the_results": {"notes": ["For the interpolation, each force constant, apart from the dipoles' part, which is summed by Ewald's method, is shared among its pair's periodic images, with weights that fall as the seventh power of their distance, and the shares are then adjusted to meet Born and Huang's conditions of rotational invariance and zero stress. That leaves the modes at the superlattice's own wavevectors as they were calculated.", "Calculated apart, the lowest mode is 12 cm⁻¹ at q = (0, 1/8, 0), where the interpolation gives 12.", "The zone's boundary is listed only where a wave doubles the cell. The softest mode there has 61% of its kinetic energy on Te and 39% on F, and moves the atoms mostly along a. F moves furthest.", "The displacements are rough, since they rest on long waves that slide layers, chains or molecules past one another.", "The dispersion's lines are in the reciprocal axes of the conventional cell, and run from Γ up to the wave that doubles the primitive cell. A point with * is interpolated, which is least sure for the lowest branches, and can make a real mode imaginary, or an imaginary one real. At ζ = 0 the longitudinal modes have their shift for that direction.", "The remaining notes are on the crystal's structure and ground state.", "Its volume ends 12% smaller and its cell's a ends 9% shorter than in the measured structure from which it began. The calculation leaves out thermal and zero-point expansion."]}, "run_times": {"this_property": ["r²SCAN+rVV10 single point, 31 runs (20 atoms, 32 k-points): 17 to 26 s each on 4 vCPUs (AMD EPYC), summing to 11 min.", "r²SCAN+rVV10 single point, 122 runs: from 11 s (40 atoms, 16 k-points) to 3.8 min (160 atoms, 15 k-points) on 16 vCPUs (AMD EPYC), summing to 68 min.", "r²SCAN+rVV10 single point, 60 runs (80 atoms): from 19 s to 40 s (both of those: 8 k-points) on 16 vCPUs, summing to 23 min.", "r²SCAN DFPT permittivity and Born charges with their ground state (20 atoms, 36 k-points, further k-points of its own for the field's response): 47 s on 4 vCPUs (Intel Xeon 6975P-C).", "phonopy, phonon spectrum and thermal properties from given force constants (20 atoms): 5 s on 4 vCPUs (AMD EPYC).", "phonopy, phonon spectrum and thermal properties from given force constants (20 atoms): 29 s on 1 vCPU (Intel Xeon).", "phonopy, phonon density of states from given force constants (20 atoms): 7 s on 1 vCPU (Intel Xeon).", "phonopy, phonon dispersion from given force constants (20 atoms): 1 s on 1 vCPU (Intel Xeon).", "Together these used 25 vCPU-hours."]}}